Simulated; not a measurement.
{"formula": "V5Si3", "space_group": "I4/mcm", "property": "vacancy", "of": {"defect": "V vacancy", "site": ["V", "16k", 0.0745, 0.2246, 0], "charge": 0}, "method": {"name": "r²SCAN supercell, relaxed in a fixed cell", "program": "dft", "known_error": "In 25 pure metals the vacancy's energy was 0.3 eV from the measured one on average and up to 1.1 eV off; no alloy or metallic compound was checked, and of magnetic compounds only two oxides, whose O vacancies were 0.3 and 0.9 eV too high."}, "notes": ["It is in a supercell of 48 atoms that repeats every 9.4 Å.", "In the compound the chemical potential of V is at most its element's, and wherever it is lower, the vacancy costs less by as much.", "An element's sites are numbered in the order in which the structure lists them."], "structure": {"cell": {"a": 9.35, "c": 4.697}, "sites": [["V", "4b", 0, 0.5, 0.25], ["V", "16k", 0.0745, 0.2246, 0], ["Si", "4a", 0, 0, 0.25], ["Si", "8h", 0.1659, 0.6659, 0]], "relaxed_in": "r²SCAN", "starting_structure": "a measured one from the Crystallography Open Database"}, "values": {"formation_energy_with_its_atom_put_in_its_element_eV": 2.98, "the_same_with_no_atom_moved_eV": 3.23, "element_as": "bcc V (space group Im-3m)", "change_of_net_moment_muB": 0.0}, "ground_state": {"method": "r²SCAN", "program": "dft", "energy_above_hull_meV_per_atom": 0, "magnetic_order": "none"}, "notes_on_the_results": {"notes": ["Of the sites that DFT relaxed, the cheapest is V2.", "Relaxing moves the nearest atoms: 6 Si by between 0.14 Å inwards and 0.07 Å outwards; 5 V by 0.04 Å outwards on average.", "A learned potential (PET-OMat) gave DFT its first guesses, and found no other low minimum by pushing the atoms around this vacancy. Also relaxed: V1, 0.10 eV higher (its largest move is V's 0.11 Å)."]}, "run_times": {"this_property": ["The learned potential PET-OMat, relaxations of a supercell with a vacancy (47 atoms, 2 defect positions): 21 s on 16 vCPUs (Intel Xeon).", "r²SCAN relaxation in a fixed cell, 3 runs (3×3×3 k-mesh): from 36 s (47 atoms, 3 steps) to 3.9 min (48 atoms, 4 steps) on 16 vCPUs (AMD EPYC), summing to 5.8 min.", "r²SCAN single point, 8 runs: from 5 s (16 atoms, 648 k-points) to 3.0 min (47 atoms, 3×3×3 k-mesh, spin-polarised) on 16 vCPUs, summing to 14 min.", "r²SCAN single point, 2 runs: 8 s (16 atoms, 81 k-points) and 66 s (47 atoms, 3×3×3 k-mesh) on 4 vCPUs (AMD EPYC).", "Together these used 5.6 vCPU-hours.", "Its runs, timed or not, include those on the perfect crystal, but not any shared ones behind its element's energy."]}}